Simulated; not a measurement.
{"formula": "YCo4Au3O12", "space_group": "Im-3", "property": "spin–orbit splittings at the band edges", "method": {"name": "r²SCAN with spin–orbit coupling", "program": "dft", "known_error": "In our tests on 11 semiconductors with no atom heavier than tellurium, r²SCAN's split-off energies were typically 5% under the measured ones (in Carrier and Wei, arXiv:cond-mat/0403409), while its gaps are usually too narrow, and its spin splittings have had only one test against measurement (Sakano et al., arXiv:1205.3005)."}, "notes": ["The bands, and so the gap, were made self-consistent with spin–orbit coupling, with no atom moved.", "The crystal has an inversion, which with time reversal keeps every level twofold, so no band's spins are split.", "The remaining notes are on the crystal's structure and ground state.", "In a compound of low-spin Fe, Co or Ni without moments, the gap in r²SCAN+U can be too wide as well as too narrow."], "values": {"r²SCAN_gap_without_the_coupling_eV": 0.79, "r²SCAN_gap_with_the_coupling_eV": 0.79, "valence_top_at": "Γ", "conduction_bottom_at": "Γ", "valence_spin_splitting_meV": 0, "valence_spin_splitting_coefficient_α_eV_Å": 0, "conduction_spin_splitting_meV": 0, "conduction_spin_splitting_coefficient_α_eV_Å": 0}, "structure": {"cell": {"a": 7.317}, "sites": [["Y", "2a", 0, 0, 0], ["Co", "8c", 0.25, 0.25, 0.25], ["Au", "6b", 0, 0.5, 0.5], ["O", "24g", 0, 0.1765, 0.2913]], "relaxed_in": "r²SCAN+U (U = 2.3 eV on Co)", "starting_structure": "a calculated one from the Open Quantum Materials Database"}, "ground_state": {"method": "r²SCAN+U", "program": "dft", "energy_above_hull_meV_per_atom": 12, "magnetic_order": "none"}, "notes_on_the_results": {"notes": ["Without the coupling, neither edge is a threefold level that lies clear of the other bands, so no split-off energy is given."]}, "run_times": {"this_property": ["r²SCAN single point, 2 runs (20 atoms): 8 s (4×4×4 k-mesh) and 11 s (6×6×6 k-mesh) on 4 vCPUs (AMD EPYC).", "r²SCAN single point with band energies (20 atoms, 5×5×5 k-mesh, bands at 59 k-points): 6 s on 16 vCPUs (AMD EPYC).", "r²SCAN single point with band energies (20 atoms, 5×5×5 k-mesh, bands at 2 k-points): 10 s on 4 vCPUs (AMD EPYC).", "r²SCAN+SOC single point with band energies (20 atoms, 5×5×5 k-mesh, with a search for the band edges over many further k-points): 15 s on 16 vCPUs (AMD EPYC).", "Together these used 7.5 vCPU-minutes."]}}